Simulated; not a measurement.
{"material": "amorphous SiO₂/largely crystalline HfO₂ with an oxide layer of 75% Y and 25% La", "family": "dipole layers between amorphous silica and largely crystalline hafnia", "design": {"dopant": "Y", "codopant": "La", "share": 25}, "added_cations_1e14_per_cm2": {"La": 1.81, "Y": 5.44}, "method": "Learned potentials made this structure. NEP89 quenched the two films, and PET-MAD relaxed them, and then, with every mass set to 25 u, melted the middle of the stack at 5000 K, held it at 3200 K for 4.5 ps, cooled it to 1400 K in 9 ps and then to 100 K, and relaxed it. r²SCAN at 500 eV (PAW, Γ point, dipole correction) then relaxed it for up to 12 steps, towards 0.12 eV/Å. Atoms tagged 0 stayed where the potentials put them, and those tagged 2 moved as one body. The undoped stacks' and crystalline oxides' values were calculated beforehand in the DFT code, with the same PAW files. A threshold shift is the vacuum step of a blank, which is the same stack with a layer of HfO₂, less this stack's.", "check_against_measurements": "This method missed its check: for six elements, differences between mean shifts were 0.32 V off, where 0.25 was allowed and predicting no change gives 0.44. That supports a large change's direction, and not its size. The other quantities are unchecked. Measured with Y alone, in other stacks: −0.14 V for 0.1 nm of its oxide, and −0.22 V for 0.7 nm (Zheng et al., IEEE Transactions on Electron Devices, 2022).", "limits": "There is no silicon channel, gate metal or fixed charge, and the layer was put at the interface by hand. The potentials have no explicit long-range electrostatics. PET-MAD's energies favour large dipoles more than r²SCAN's do, so it probably exaggerates differences between layers. The slab's free faces can set its gap. The melt's height is fixed by an assumed volume for each oxide, which the added thickness mostly repeats.", "note": "This is one small glass. Its step scatters from glass to glass by 0.6 to 1.2 V, depending on the layer, so only the mean of many is a prediction. A state's shares are as the DFT code divides it among the atoms, and another division would give other shares.", "zero_of_the_shifts": "The blank only adds HfO₂ to HfO₂, which should shift nothing, yet its vacuum step lies 0.26 ± 0.05 V from that of the stack with no layer, for an unknown cause. So the zero of these shifts is unsure by about that much, and those from the blank were mostly more negative than the measured ones.", "threshold_shift_of_all_cells_V": {"mean": -0.357, "standard_error": 0.072, "cells": 128, "mean_from_the_stack_with_no_layer": -0.092}, "r2SCAN": {"vacuum_step_hafnia_less_silica_eV": -1.864, "slab_gap_eV": 3.974, "highest_filled_state_shares": {"O": 0.95, "Si": 0.03, "Hf": 0.0, "Y": 0.02, "La": 0.01}, "lowest_empty_state_shares": {"O": 0.42, "Si": 0.0, "Hf": 0.53, "Y": 0.05, "La": 0.0}, "threshold_shift_V": -0.063, "largest_force_left_eV_per_angstrom": 0.792, "dopants": {"La": {"effective_coordination_number": 5.77, "oxygen_bond_angstrom": 2.449, "share_of_its_oxygens_on_Si": 0.77, "share_of_its_oxygens_on_Hf": 0.31}, "Y": {"effective_coordination_number": 5.43, "oxygen_bond_angstrom": 2.259, "share_of_its_oxygens_on_Si": 0.33, "share_of_its_oxygens_on_Hf": 0.77}}, "Si_O_Si_bridges": 41, "oxygens_on_one_Si": 14, "O_O_bonds": 0}, "structure_from_the_learned_potentials": {"cell_angstrom": [10.5, 10.5, 29.0], "elements": "O O O O Si O O Si Si Si O O Si O O O O Si Si O O O O O Si Si O Si O O O O O Si Si Si O Si Si Si Si O O O O O O Si O O O O O O O O O O Si Si Si O O Si O O Si O O O Si O O O O O Hf O O Hf O O O O Hf O O O O O O O Hf O Hf O Hf O O Hf O O Hf Hf Hf Hf O Hf Hf O O Hf O O Hf O O O O O O Hf Hf O Hf O O O O O Hf Hf Hf O O Hf O Hf O O Hf O O O O Y O Y O O O O O Y Y O La O Y Y La O O O", "tags": "10110100000110001001000101100101011111111000110110010101111011101001000121111222212212211111221112221112111221121212212121112112121222221221122211111111111111111111", "positions_angstrom": [[1.438, 5.96, 10.79], [8.428, 9.501, 7.236], [1.407, 2.671, 9.285], [9.677, 5.101, 12.088], [6.46, 1.243, 5.76], [3.908, 0.838, 16.29], [7.334, 5.438, 5.477], [0.918, 10.482, 6.274], [5.293, 10.36, 8.004], [8.407, 6.592, 5.935], [3.147, 2.494, 5.843], [7.771, 6.498, 11.141], [7.249, 8.017, 11.068], [2.041, 4.934, 5.813], [6.105, 4.55, 7.726], [6.341, 0.931, 7.352], [4.858, 10.288, 9.585], [0.314, 2.493, 8.086], [7.405, 8.448, 7.932], [1.999, 10.207, 9.797], [0.814, 1.424, 6.996], [8.409, 8.034, 5.104], [5.873, 8.886, 7.543], [4.66, 5.107, 9.995], [0.693, 5.272, 6.681], [6.711, 2.666, 10.521], [4.138, 1.762, 13.727], [3.574, 0.929, 5.888], [9.287, 2.164, 8.48], [5.593, 2.754, 9.363], [3.861, 0.274, 7.364], [3.013, 2.104, 11.313], [2.281, 0.068, 5.376], [0.715, 9.478, 9.09], [0.795, 5.156, 12.118], [8.674, 5.245, 10.824], [5.646, 9.193, 14.529], [0.566, 6.423, 9.42], [9.298, 1.25, 9.899], [4.777, 8.055, 15.252], [3.47, 9.577, 10.298], [7.872, 6.982, 7.427], [10.147, 10.115, 5.325], [5.003, 0.852, 5.09], [7.75, 1.375, 10.456], [0.352, 7.997, 9.623], [0.218, 3.897, 7.345], [4.168, 2.672, 12.338], [3.732, 9.848, 11.858], [9.927, 5.966, 5.91], [1.153, 6.205, 7.908], [5.685, 7.907, 11.481], [7.592, 0.254, 5.099], [1.331, 5.608, 13.548], [3.555, 4.084, 7.853], [7.824, 9.128, 12.069], [1.285, 3.634, 11.937], [5.721, 2.313, 11.818], [1.42, 2.421, 10.889], [6.264, 4.364, 6.095], [3.409, 1.943, 15.195], [9.865, 10.314, 9.458], [9.681, 5.547, 9.563], [4.898, 4.13, 8.767], [10.421, 1.712, 11.032], [6.743, 2.852, 5.645], [3.355, 4.049, 6.228], [7.697, 3.949, 10.652], [0.94, 9.397, 7.478], [4.732, 4.597, 5.539], [8.635, 9.6, 5.627], [7.495, 8.514, 9.528], [4.536, 9.547, 22.095], [8.108, 5.947, 18.21], [3.202, 0.921, 20.216], [8.401, 4.311, 20.186], [7.527, 5.858, 16.204], [7.305, 0.801, 23.855], [2.007, 9.545, 21.889], [0.765, 2.547, 23.477], [7.304, 7.803, 23.866], [0.376, 5.817, 18.01], [7.304, 4.296, 23.861], [4.861, 4.301, 23.903], [4.125, 0.978, 18.368], [4.861, 7.795, 23.906], [4.54, 2.549, 22.09], [8.417, 7.787, 20.231], [8.28, 2.418, 17.961], [8.603, 7.547, 16.024], [3.128, 7.863, 20.202], [5.939, 7.676, 19.566], [6.01, 2.548, 23.484], [9.783, 9.547, 22.098], [4.949, 4.858, 14.685], [2.895, 9.756, 18.194], [9.63, 4.269, 18.474], [4.863, 0.8, 23.906], [7.256, 6.056, 21.906], [6.008, 9.547, 23.487], [5.53, 5.034, 16.737], [3.37, 8.515, 15.931], [1.66, 9.475, 19.802], [0.759, 6.048, 23.48], [1.662, 2.596, 19.793], [7.118, 9.397, 19.794], [0.581, 4.318, 20.019], [3.422, 7.798, 22.375], [6.004, 6.048, 23.487], [9.506, 0.608, 16.359], [9.811, 2.763, 14.44], [8.669, 7.799, 22.388], [5.413, 2.466, 18.252], [7.254, 9.549, 21.902], [7.049, 6.073, 19.894], [4.539, 6.05, 22.087], [10.117, 4.301, 23.908], [7.18, 1.025, 15.013], [2.058, 7.801, 23.853], [8.244, 0.71, 20.139], [9.785, 6.051, 22.094], [1.786, 6.01, 19.7], [9.608, 0.767, 18.429], [3.19, 6.004, 18.183], [3.425, 4.299, 22.372], [5.57, 10.181, 18.819], [5.744, 4.629, 19.606], [2.011, 2.55, 21.889], [5.842, 7.714, 16.502], [2.058, 4.295, 23.846], [4.288, 4.243, 18.261], [3.426, 0.798, 22.372], [8.672, 4.3, 22.386], [10.118, 0.799, 23.906], [9.787, 2.551, 22.094], [0.763, 9.545, 23.479], [0.643, 7.742, 19.829], [8.675, 0.799, 22.384], [2.058, 0.796, 23.843], [4.467, 6.732, 14.334], [8.512, 2.227, 15.756], [2.009, 6.054, 21.893], [10.116, 7.796, 23.91], [7.26, 2.554, 21.9], [8.192, 9.547, 18.099], [3.993, 6.594, 11.287], [3.588, 3.527, 15.592], [6.969, 2.634, 19.699], [4.208, 4.224, 12.827], [0.579, 0.755, 19.936], [8.995, 4.402, 16.379], [2.873, 2.684, 18.178], [0.246, 2.561, 18.169], [4.255, 7.964, 18.221], [7.5, 9.518, 15.894], [3.136, 4.28, 20.19], [0.83, 4.013, 15.18], [1.829, 1.595, 15.146], [9.642, 7.709, 18.188], [1.86, 10.123, 16.27], [5.873, 10.271, 12.493], [6.876, 4.988, 14.513], [3.345, 8.023, 9.914], [0.411, 9.598, 17.942]]}, "structure_after_r2SCAN": {"cell_angstrom": [10.5, 10.5, 29.0], "elements": "O O O O Si O O Si Si Si O O Si O O O O Si Si O O O O O Si Si O Si O O O O O Si Si Si O Si Si Si Si O O O O O O Si O O O O O O O O O O Si Si Si O O Si O O Si O O O Si O O O O O Hf O O Hf O O O O Hf O O O O O O O Hf O Hf O Hf O O Hf O O Hf Hf Hf Hf O Hf Hf O O Hf O O Hf O O O O O O Hf Hf O Hf O O O O O Hf Hf Hf O O Hf O Hf O O Hf O O O O Y O Y O O O O O Y Y O La O Y Y La O O O", "tags": "10110100000110001001000101100101011111111000110110010101111011101001000121111222212212211111221112221112111221121212212121112112121222221221122211111111111111111111", "positions_angstrom": [[1.393, 5.915, 10.774], [8.428, 9.501, 7.236], [1.374, 2.682, 9.281], [9.645, 5.011, 12.013], [6.46, 1.243, 5.76], [3.673, 0.343, 15.761], [7.334, 5.438, 5.477], [0.918, 10.482, 6.274], [5.293, 10.36, 8.004], [8.407, 6.592, 5.935], [3.147, 2.494, 5.843], [7.696, 6.353, 11.022], [7.3, 7.901, 10.999], [2.041, 4.934, 5.813], [6.105, 4.55, 7.726], [6.341, 0.931, 7.352], [4.773, 10.268, 9.583], [0.314, 2.493, 8.086], [7.405, 8.448, 7.932], [1.877, 10.184, 9.778], [0.814, 1.424, 6.996], [8.409, 8.034, 5.104], [5.873, 8.886, 7.543], [4.699, 5.056, 10.021], [0.693, 5.272, 6.681], [6.67, 2.587, 10.419], [4.1, 1.471, 13.437], [3.574, 0.929, 5.888], [9.287, 2.164, 8.48], [5.559, 2.702, 9.262], [3.861, 0.274, 7.364], [2.907, 1.878, 11.175], [2.281, 0.068, 5.376], [0.621, 9.427, 9.061], [0.771, 5.066, 12.084], [8.651, 5.128, 10.738], [5.509, 8.86, 14.092], [0.527, 6.381, 9.4], [9.238, 1.199, 9.84], [4.484, 7.69, 14.465], [3.334, 9.483, 10.133], [7.872, 6.982, 7.427], [10.147, 10.115, 5.325], [5.003, 0.852, 5.09], [7.668, 1.259, 10.359], [0.264, 7.949, 9.617], [0.218, 3.897, 7.345], [4.066, 2.496, 12.145], [3.545, 9.462, 11.722], [9.927, 5.966, 5.91], [1.153, 6.205, 7.908], [5.7, 7.971, 11.158], [7.592, 0.254, 5.099], [1.213, 5.459, 13.559], [3.555, 4.084, 7.853], [7.861, 8.785, 12.266], [1.24, 3.534, 11.891], [5.642, 2.257, 11.673], [1.344, 2.313, 10.849], [6.264, 4.364, 6.095], [3.214, 1.582, 14.807], [9.77, 10.254, 9.409], [9.66, 5.475, 9.497], [4.898, 4.13, 8.767], [10.355, 1.619, 10.982], [6.743, 2.852, 5.645], [3.355, 4.049, 6.228], [7.709, 3.816, 10.563], [0.94, 9.397, 7.478], [4.732, 4.597, 5.539], [8.635, 9.6, 5.627], [7.627, 8.553, 9.534], [4.142, 8.952, 21.4], [7.79, 5.416, 17.569], [2.754, 0.3, 19.572], [7.974, 3.709, 19.495], [7.202, 5.326, 15.571], [6.911, 0.205, 23.159], [1.613, 8.95, 21.193], [0.371, 1.952, 22.782], [6.91, 7.208, 23.171], [0.01, 5.183, 17.288], [6.91, 3.701, 23.165], [4.467, 3.706, 23.208], [3.813, 0.416, 17.828], [4.467, 7.2, 23.21], [4.146, 1.954, 21.394], [8.053, 7.181, 19.572], [7.94, 1.771, 17.266], [8.275, 7.003, 15.356], [2.784, 7.215, 19.476], [5.652, 7.189, 18.615], [5.616, 1.953, 22.788], [9.389, 8.951, 21.402], [4.507, 4.794, 14.378], [2.713, 9.152, 17.546], [9.201, 3.688, 17.836], [4.469, 0.204, 23.21], [6.862, 5.461, 21.21], [5.614, 8.952, 22.791], [5.33, 4.458, 16.302], [3.105, 8.111, 15.215], [1.363, 8.889, 19.084], [0.365, 5.453, 22.784], [1.241, 2.01, 19.12], [6.856, 8.863, 19.107], [0.16, 3.744, 19.355], [3.028, 7.202, 21.679], [5.61, 5.453, 22.791], [9.252, 0.032, 15.571], [9.704, 2.343, 13.933], [8.275, 7.204, 21.693], [5.049, 1.944, 17.516], [6.86, 8.954, 21.206], [6.634, 5.508, 19.191], [4.144, 5.454, 21.391], [9.723, 3.706, 23.212], [7.095, 0.614, 14.032], [1.664, 7.206, 23.157], [8.039, 0.126, 19.496], [9.391, 5.456, 21.398], [1.396, 5.408, 18.998], [9.28, 0.163, 17.703], [2.754, 5.367, 17.402], [3.03, 3.704, 21.676], [5.425, 10.144, 18.684], [5.346, 4.043, 19.008], [1.617, 1.955, 21.193], [5.244, 6.761, 15.58], [1.664, 3.699, 23.15], [3.942, 3.631, 17.614], [3.032, 0.203, 21.676], [8.278, 3.704, 21.691], [9.724, 0.204, 23.211], [9.393, 1.956, 21.398], [0.369, 8.95, 22.783], [0.302, 7.168, 19.1], [8.281, 0.204, 21.688], [1.664, 0.2, 23.147], [4.118, 6.57, 13.34], [8.293, 1.744, 15.054], [1.614, 5.459, 21.198], [9.722, 7.201, 23.215], [6.866, 1.958, 21.204], [7.95, 9.011, 17.427], [3.951, 6.689, 11.081], [3.317, 3.164, 15.282], [6.573, 1.904, 18.996], [3.854, 3.982, 12.647], [0.231, 0.156, 19.189], [8.567, 3.826, 15.741], [2.512, 2.032, 17.578], [-0.108, 2.039, 17.436], [3.844, 7.23, 17.415], [7.757, 9.017, 14.545], [2.727, 3.716, 19.496], [0.634, 3.601, 14.921], [1.651, 1.22, 14.623], [9.305, 7.163, 17.479], [1.637, 9.682, 15.585], [5.704, 10.252, 12.139], [6.358, 4.644, 13.906], [3.227, 8.003, 9.579], [0.184, 9.037, 17.199]]}, "run_times": ["melt and quench of 2 cells with the learned potential PET-MAD, 64 runs (164 atoms): 2,254 to 5,238 s each on 4 vCPUs (AMD EPYC, Intel Xeon).", "r²SCAN relaxation, 128 runs (164 atoms): 128 to 759 s each on 16 vCPUs (AMD EPYC, Intel Xeon).", "HSE06 single point, 4 runs (164 atoms): 476 to 512 s each on 16 vCPUs (AMD EPYC)."]}